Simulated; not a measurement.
{"material": "amorphous SiO₂/largely crystalline HfO₂ with an oxide layer of 75% Ba and 25% B", "family": "dipole layers between amorphous silica and largely crystalline hafnia", "design": {"dopant": "B", "codopant": "Ba", "share": 75}, "added_cations_1e14_per_cm2": {"B": 1.81, "Ba": 5.44}, "method": "Learned potentials made this structure. NEP89 quenched the two films, and PET-MAD relaxed them, and then, with every mass set to 25 u, melted the middle of the stack at 5000 K, held it at 3200 K for 4.5 ps, cooled it to 1400 K in 9 ps and then to 100 K, and relaxed it. r²SCAN at 500 eV (PAW, Γ point, dipole correction) then relaxed it for up to 12 steps, towards 0.12 eV/Å. Atoms tagged 0 stayed where the potentials put them, and those tagged 2 moved as one body. The undoped stacks' and crystalline oxides' values were calculated beforehand in the DFT code, with the same PAW files. A threshold shift is the vacuum step of a blank, which is the same stack with a layer of HfO₂, less this stack's.", "check_against_measurements": "This method missed its check: for six elements, differences between mean shifts were 0.32 V off, where 0.25 was allowed and predicting no change gives 0.44. That supports a large change's direction, and not its size. The other quantities are unchecked. No measured shift was compared for B. No measured shift was compared for Ba.", "limits": "There is no silicon channel, gate metal or fixed charge, and the layer was put at the interface by hand. The potentials have no explicit long-range electrostatics. PET-MAD's energies favour large dipoles more than r²SCAN's do, so it probably exaggerates differences between layers. The slab's free faces can set its gap. The melt's height is fixed by an assumed volume for each oxide, which the added thickness mostly repeats.", "note": "This is one small glass. Its step scatters from glass to glass by 0.6 to 1.2 V, depending on the layer, so only the mean of many is a prediction. A state's shares are as the DFT code divides it among the atoms, and another division would give other shares.", "zero_of_the_shifts": "The blank only adds HfO₂ to HfO₂, which should shift nothing, yet its vacuum step lies 0.26 ± 0.05 V from that of the stack with no layer, for an unknown cause. So the zero of these shifts is unsure by about that much, and those from the blank were mostly more negative than the measured ones.", "threshold_shift_of_all_cells_V": {"mean": -1.201, "standard_error": 0.093, "cells": 127, "mean_from_the_stack_with_no_layer": -0.94}, "r2SCAN": {"vacuum_step_hafnia_less_silica_eV": 1.16, "slab_gap_eV": 3.205, "highest_filled_state_shares": {"O": 0.95, "Si": 0.0, "Hf": 0.04, "Ba": 0.01, "B": 0.0}, "lowest_empty_state_shares": {"O": 0.71, "Si": 0.24, "Hf": 0.0, "Ba": 0.04, "B": 0.0}, "threshold_shift_V": -2.82, "largest_force_left_eV_per_angstrom": 2.196, "dopants": {"B": {"effective_coordination_number": 2.47, "oxygen_bond_angstrom": 1.349, "share_of_its_oxygens_on_Si": 0.2, "share_of_its_oxygens_on_Hf": 0.6}, "Ba": {"effective_coordination_number": 4.0, "oxygen_bond_angstrom": 2.59, "share_of_its_oxygens_on_Si": 0.26, "share_of_its_oxygens_on_Hf": 0.68}}, "Si_O_Si_bridges": 45, "oxygens_on_one_Si": 6, "O_O_bonds": 0}, "structure_from_the_learned_potentials": {"cell_angstrom": [10.5, 10.5, 29.0], "elements": "O O O O O O Si O O O O Si O Si O O O O O O Si Si O O O Si O O Si Si O O Si O O O Si Si O O O Si O Si O Si O O O O O Si Si Si O O Si Si O Si O Si O Si O O O Si O O O Si O Hf Hf O O Hf O Hf Hf O O Hf O O Hf O O O O O Hf Hf Hf O O O O O O Hf O Hf O O O Hf O Hf O Hf Hf Hf O O Hf O O O O O O Hf O O O O O O O O Hf O O O Hf Hf O O Hf Hf O O Ba O O Ba O B O Ba O Ba O O Ba O O B Ba", "tags": "01110010100100101010101110010100001011001011010001100111001001001101110112221122112222222111111122212222122211122111112121111222112112212122211111111111111111111", "positions_angstrom": [[5.513, 0.102, 5.351], [9.644, 0.795, 9.723], [10.472, 6.482, 11.926], [6.327, 6.952, 9.995], [1.048, 9.253, 6.115], [4.401, 6.578, 8.239], [4.295, 3.36, 9.524], [0.268, 1.223, 5.31], [5.52, 0.748, 12.476], [9.171, 1.807, 7.296], [7.974, 6.078, 5.182], [2.865, 1.293, 11.116], [6.774, 4.021, 6.16], [9.333, 6.546, 7.924], [8.06, 0.336, 11.774], [2.059, 8.61, 8.428], [9.677, 8.917, 10.893], [5.366, 3.629, 8.242], [9.323, 6.565, 9.547], [2.837, 3.448, 8.802], [5.162, 7.657, 9.135], [8.251, 4.642, 5.96], [4.617, 3.995, 13.374], [8.076, 6.98, 11.853], [6.9, 4.0, 12.023], [6.03, 10.327, 8.365], [4.247, 4.987, 6.197], [6.372, 0.169, 9.887], [10.263, 1.562, 8.449], [2.581, 8.802, 9.95], [8.074, 7.434, 7.369], [4.642, 2.486, 5.943], [9.298, 1.867, 5.676], [9.106, 3.44, 5.238], [1.261, 10.183, 14.346], [2.879, 0.58, 5.85], [6.47, 10.442, 11.545], [1.575, 6.279, 11.637], [4.71, 0.629, 7.824], [7.489, 8.835, 5.255], [2.477, 10.339, 10.455], [4.408, 0.924, 6.234], [1.826, 7.707, 10.835], [1.171, 0.984, 13.448], [7.22, 0.104, 7.312], [5.408, 4.624, 12.17], [5.75, 8.758, 8.128], [9.016, 5.047, 7.35], [2.831, 7.26, 6.294], [1.678, 2.377, 10.835], [0.077, 0.657, 12.232], [1.318, 0.357, 6.23], [1.547, 7.996, 7.021], [1.527, 3.581, 9.786], [5.569, 6.288, 12.419], [1.513, 5.026, 10.503], [7.268, 7.373, 5.936], [4.265, 6.544, 6.617], [6.265, 8.839, 11.873], [5.257, 3.793, 6.629], [1.049, 0.831, 7.767], [6.518, 7.288, 11.593], [5.643, 7.14, 5.975], [7.098, 10.354, 5.7], [4.177, 1.944, 10.357], [4.15, 8.425, 10.112], [0.276, 7.023, 7.304], [9.533, 0.03, 11.193], [4.744, 4.465, 10.616], [0.158, 3.116, 8.968], [8.124, 0.929, 5.038], [9.433, 7.315, 11.046], [3.92, 2.157, 18.132], [0.434, 1.803, 23.531], [0.434, 7.058, 23.53], [5.687, 2.956, 23.953], [9.198, 1.882, 19.965], [5.66, 3.359, 18.243], [9.188, 8.208, 23.954], [9.185, 9.643, 22.426], [0.473, 0.596, 19.801], [9.178, 9.88, 20.286], [2.179, 8.206, 23.956], [7.434, 7.059, 23.534], [7.434, 0.554, 21.945], [3.933, 0.554, 21.943], [2.184, 4.392, 22.433], [5.685, 8.207, 23.962], [9.185, 5.765, 23.903], [5.68, 4.638, 20.042], [5.687, 1.904, 19.932], [4.148, 7.354, 18.259], [5.671, 8.577, 18.834], [2.408, 8.614, 18.204], [7.422, 0.853, 19.788], [7.359, 9.873, 18.365], [7.438, 3.28, 22.138], [3.934, 5.805, 21.948], [0.437, 5.796, 21.95], [9.19, 8.179, 16.633], [0.436, 3.271, 22.14], [3.934, 7.056, 23.534], [5.681, 0.516, 23.9], [2.183, 9.641, 22.424], [0.411, 4.537, 18.339], [0.434, 8.52, 22.131], [2.187, 5.763, 23.904], [5.686, 4.396, 22.428], [5.673, 7.141, 20.252], [3.933, 0.817, 19.774], [0.441, 1.865, 18.181], [5.684, 9.644, 22.43], [9.188, 4.394, 22.432], [7.424, 5.91, 19.8], [9.333, 7.03, 19.714], [1.955, 7.051, 19.466], [2.142, 3.233, 18.438], [5.666, 9.906, 20.35], [2.182, 2.953, 23.961], [7.452, 2.15, 18.096], [3.935, 3.279, 22.144], [9.149, 4.562, 20.306], [2.206, 4.599, 20.296], [3.911, 5.958, 19.736], [3.729, 4.662, 18.198], [9.183, 0.513, 23.898], [3.935, 8.527, 22.145], [0.434, 0.547, 21.946], [7.67, 4.689, 18.198], [2.314, 8.161, 16.356], [7.433, 5.806, 21.95], [7.231, 7.325, 18.29], [8.989, 8.597, 18.518], [9.185, 2.955, 23.958], [5.682, 5.765, 23.902], [2.225, 9.881, 20.25], [7.435, 1.81, 23.527], [0.44, 5.777, 19.879], [7.433, 8.528, 22.143], [2.183, 0.511, 23.896], [3.933, 1.806, 23.529], [9.234, 3.218, 18.411], [2.174, 1.899, 19.997], [7.354, 10.396, 15.114], [3.472, 5.02, 15.438], [4.046, 9.89, 18.29], [1.706, 3.298, 16.263], [6.431, 2.333, 14.331], [0.624, 2.231, 14.366], [0.529, 2.938, 15.657], [5.995, 8.284, 15.357], [9.939, 0.083, 16.045], [0.426, 9.564, 18.34], [7.768, 6.157, 16.062], [2.448, 6.201, 12.933], [2.666, 1.145, 12.728], [3.24, 8.645, 14.153], [5.703, 3.87, 16.33], [9.765, 3.097, 16.171], [6.7, 9.332, 15.264], [7.868, 3.852, 9.883]]}, "structure_after_r2SCAN": {"cell_angstrom": [10.5, 10.5, 29.0], "elements": "O O O O O O Si O O O O Si O Si O O O O O O Si Si O O O Si O O Si Si O O Si O O O Si Si O O O Si O Si O Si O O O O O Si Si Si O O Si Si O Si O Si O Si O O O Si O O O Si O Hf Hf O O Hf O Hf Hf O O Hf O O Hf O O O O O Hf Hf Hf O O O O O O Hf O Hf O O O Hf O Hf O Hf Hf Hf O O Hf O O O O O O Hf O O O O O O O O Hf O O O Hf Hf O O Hf Hf O O Ba O O Ba O B O Ba O Ba O O Ba O O B Ba", "tags": "01110010100100101010101110010100001011001011010001100111001001001101110112221122112222222111111122212222122211122111112121111222112112212122211111111111111111111", "positions_angstrom": [[5.513, 0.102, 5.351], [9.56, 0.786, 9.66], [10.468, 6.524, 11.892], [6.345, 6.889, 9.956], [1.048, 9.253, 6.115], [4.401, 6.578, 8.239], [4.3, 3.343, 9.538], [0.268, 1.223, 5.31], [5.59, 0.748, 12.331], [9.171, 1.807, 7.296], [7.974, 6.078, 5.182], [2.844, 1.25, 11.076], [6.774, 4.021, 6.16], [9.333, 6.546, 7.924], [8.16, 0.124, 11.778], [2.059, 8.61, 8.428], [9.491, 8.739, 10.443], [5.366, 3.629, 8.242], [9.294, 6.36, 9.523], [2.837, 3.448, 8.802], [5.186, 7.638, 9.136], [8.251, 4.642, 5.96], [4.843, 3.976, 13.507], [8.068, 6.931, 11.842], [7.042, 4.077, 12.01], [6.03, 10.327, 8.365], [4.247, 4.987, 6.197], [6.474, 0.192, 9.843], [10.263, 1.562, 8.449], [2.607, 8.769, 9.954], [8.074, 7.434, 7.369], [4.642, 2.486, 5.943], [9.298, 1.867, 5.676], [9.106, 3.44, 5.238], [1.449, 9.664, 14.094], [2.879, 0.58, 5.85], [6.534, 10.37, 11.482], [1.541, 6.198, 11.558], [4.71, 0.629, 7.824], [7.489, 8.835, 5.255], [2.532, 10.326, 10.34], [4.408, 0.924, 6.234], [1.886, 7.654, 10.844], [1.137, 0.427, 13.208], [7.22, 0.104, 7.312], [5.515, 4.562, 12.219], [5.75, 8.758, 8.128], [9.016, 5.047, 7.35], [2.831, 7.26, 6.294], [1.651, 2.349, 10.797], [0.333, -0.044, 11.847], [1.318, 0.357, 6.23], [1.547, 7.996, 7.021], [1.51, 3.554, 9.747], [5.562, 6.257, 12.404], [1.397, 5.027, 10.36], [7.268, 7.373, 5.936], [4.265, 6.544, 6.617], [6.262, 8.786, 11.763], [5.257, 3.793, 6.629], [1.049, 0.831, 7.767], [6.512, 7.226, 11.565], [5.643, 7.14, 5.975], [7.098, 10.354, 5.7], [4.153, 1.911, 10.323], [4.173, 8.395, 10.105], [0.276, 7.023, 7.304], [9.521, -0.215, 10.982], [4.789, 4.377, 10.673], [0.148, 3.098, 8.93], [8.124, 0.929, 5.038], [9.374, 7.199, 10.957], [3.02, 0.579, 17.625], [-0.432, 0.167, 22.915], [-0.431, 5.422, 22.913], [4.821, 1.32, 23.336], [8.341, 0.325, 19.397], [4.695, 1.77, 17.816], [8.322, 6.572, 23.338], [8.319, 8.007, 21.809], [-0.431, -0.913, 19.222], [8.244, 8.315, 19.674], [1.314, 6.57, 23.339], [6.568, 5.423, 22.918], [6.568, -1.082, 21.328], [3.068, -1.082, 21.326], [1.319, 2.756, 21.816], [4.819, 6.571, 23.345], [8.319, 4.129, 23.286], [4.885, 3.057, 19.476], [4.807, 0.301, 19.413], [3.212, 5.811, 17.485], [4.809, 7.023, 18.045], [1.521, 7.141, 17.769], [6.567, -0.701, 19.203], [6.524, 8.417, 17.651], [6.572, 1.644, 21.521], [3.069, 4.169, 21.331], [-0.428, 4.16, 21.333], [8.324, 6.766, 15.999], [-0.43, 1.635, 21.524], [3.068, 5.42, 22.917], [4.816, -1.12, 23.283], [1.318, 8.005, 21.808], [-0.425, 3.033, 17.796], [-0.432, 6.884, 21.515], [1.321, 4.127, 23.287], [4.82, 2.76, 21.812], [4.76, 5.556, 19.487], [3.066, -0.793, 19.211], [-0.408, 0.357, 17.608], [4.818, 8.008, 21.814], [8.322, 2.758, 21.815], [6.602, 4.349, 19.161], [8.529, 5.499, 19.099], [1.143, 5.486, 18.928], [1.274, 1.702, 17.967], [4.822, 8.272, 19.668], [1.317, 1.317, 23.344], [6.566, 0.715, 17.572], [3.069, 1.643, 21.527], [8.29, 2.987, 19.693], [1.333, 3.009, 19.71], [3.045, 4.452, 19.149], [2.9, 3.101, 17.708], [8.318, -1.123, 23.282], [3.07, 6.891, 21.528], [-0.432, -1.089, 21.33], [7.0, 3.281, 17.503], [1.098, 7.125, 15.869], [6.568, 4.17, 21.334], [6.457, 5.828, 17.746], [8.145, 7.094, 17.934], [8.319, 1.319, 23.341], [4.817, 4.129, 23.286], [1.391, 8.255, 19.609], [6.569, 0.174, 22.911], [-0.411, 4.254, 19.317], [6.568, 6.892, 21.527], [1.317, -1.125, 23.28], [3.068, 0.17, 22.912], [8.395, 1.75, 17.876], [1.291, 0.28, 19.475], [6.847, 9.263, 15.157], [2.815, 3.735, 15.128], [3.169, 8.37, 17.63], [0.953, 1.983, 15.883], [6.482, 1.316, 14.644], [0.008, 1.451, 13.826], [-0.214, 1.769, 15.215], [5.339, 7.396, 15.9], [9.754, -1.716, 15.323], [-0.464, 8.043, 17.826], [6.849, 4.867, 15.384], [2.398, 5.827, 12.806], [2.593, 1.078, 12.668], [3.126, 7.807, 14.475], [4.785, 2.362, 15.952], [8.987, 1.796, 15.659], [6.263, 8.326, 15.864], [7.881, 3.739, 9.896]]}, "run_times": ["melt and quench of 2 cells with the learned potential PET-MAD, 64 runs (161 atoms): 2,412 to 5,776 s each on 4 vCPUs (AMD EPYC, Intel Xeon).", "r²SCAN relaxation, 127 runs (161 atoms): 145 to 1,361 s each on 16 vCPUs (AMD EPYC, Intel Xeon).", "HSE06 single point, 4 runs (161 atoms): 415 to 1,049 s each on 16 vCPUs (AMD EPYC, Intel Xeon)."]}